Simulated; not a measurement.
{"formula": "Sr4FeRuO8", "space_group": "Cmmm", "property": "relaxed structure and formation energy", "method": {"name": "r²SCAN+U (U = 2.5 eV on Fe)", "program": "dft", "known_error": "On oxides and halides with a U in our tests, it missed measured formation enthalpies by 0.03 eV per atom and volumes by 1% on average. Its competing phases and elements may have used any of our builds. Put on one zero, their energies agreed within 0.13 meV per atom in nine of ten, but about one magnetic run in fifty ended in another state."}, "notes": ["A learned potential took the relaxation's first steps, and DFT finished it. No distortion of lower symmetry was looked for, except any that an order of spins or orbitals brings, so the crystal may be unstable against one.", "The hull is built from a list of measured and predicted phases of these elements, in the same method. Most of those were relaxed by a learned potential and then loosely by DFT, which in a few left the potential's cell as it was.", "The energies of the metals with a U, and of O₂, F₂ and Cl₂, each have a shift that is fitted to measured formation enthalpies.", "A label such as Sr1 counts that element's sites, in the structure's order.", "The formation energy is relative to fcc Sr (ferromagnetic in r²SCAN, unlike the real metal; the moments lower that metal by about 8 meV per Sr atom), Fe's fitted energy, hcp Ru and O₂'s fitted energy.", "Our list of phases has no other structure of this formula, so none was compared.", "The relaxed crystal is itself among the listed phases, one from the Materials Project.", "Its gap is called direct or indirect in the zone of the magnetic cell, which is twice as large as the crystal's primitive cell and folds its bands.", "The calculation leaves out spin–orbit coupling, which is strong on Ru, and can change or remove the moments, and with them the order and any gap.", "r²SCAN+U can choose the wrong magnetic order, or give one to a crystal that really has none."], "caution": "Some of these results are doubtful; see the notes after them.", "structure": {"cell": {"a": 5.532, "b": 12.564, "c": 5.535}, "sites": [["Sr", "4i", 0, 0.3545, 0], ["Sr", "4j", 0, 0.1439, 0.5], ["Fe", "2a", 0, 0, 0], ["Ru", "2c", 0.5, 0, 0.5], ["O", "4i", 0, 0.161, 0], ["O", "4j", 0, 0.3412, 0.5], ["O", "8o", 0.2532, 0, 0.2551]], "relaxed_in": "r²SCAN+U (U = 2.5 eV on Fe)", "before_relaxation": {"source": "a calculated one from the Materials Project", "space_group": "Cmmm", "cell": {"a": 5.598, "b": 12.679, "c": 5.598}, "sites": [["Sr", "4i", 0, 0.3543, 0], ["Sr", "4j", 0, 0.1445, 0.5], ["Fe", "2a", 0, 0, 0], ["Ru", "2c", 0.5, 0, 0.5], ["O", "4i", 0, 0.1613, 0], ["O", "4j", 0, 0.34, 0.5], ["O", "8o", 0.2524, 0, 0.2534]]}}, "values": {"formation_energy_eV_per_atom": -2.541, "energy_above_hull_meV_per_atom": 0, "band_gap_eV": 1.14, "gap_is_direct": false, "least_direct_gap_eV": 1.15, "density_g_per_cm3": 5.49, "volume_Å3_per_atom": 13.74, "magnetic_order": "antiferromagnetic", "kind_of_order_is_decided_in_this_method": true, "net_moment_μB_per_formula_unit": 0.0, "dimensions_of_bonding": 3, "is_polar": false, "nearest_neighbours_Å": {"Ru–O": 1.92, "Fe–O": 1.99, "Sr–O": 2.43}, "neighbours": {"Sr1 and Sr2": "9 O at 2.43 to 2.78 Å", "Fe": "6 O (4 at 1.99 and 2 at 2.02 Å) [FeO₆ octahedron]", "Ru": "6 O (4 at 1.92 and 2 at 2.00 Å) [RuO₆ octahedron]", "O1": "1 Fe at 2.02 Å and 5 Sr (1 at 2.43, 2 at 2.77 and 2 at 2.78 Å)", "O2": "1 Ru at 2.00 Å and 5 Sr (1 at 2.48 and 4 at 2.77 Å)", "O3": "1 Ru at 1.92 Å, 1 Fe at 1.99 Å (Ru–O–Fe 180°) and 4 Sr (2 at 2.66 and 2 at 2.68 Å)"}, "shortest_distances_of_other_pairs_Å": {"Sr–Ru": 3.3, "Sr–Fe": 3.31, "Sr–Sr": 3.62, "Fe–Ru": 3.91}, "lowest_mixture_of_other_formulas": [{"formula": "Sr6FeRu2O12", "space_group": "C2/m", "share_of_atoms": 0.75, "formation_energy_eV_per_atom": -2.512, "structure_is_by_analogy": true}, {"formula": "Sr2FeO4", "space_group": "I4/mmm", "share_of_atoms": 0.25, "formation_energy_eV_per_atom": -2.517, "structure_is_from": "the Materials Project"}], "energy_above_that_mixture_meV_per_atom": -28}, "notes_on_the_results": {"notes": ["Through its 9 O, Sr1 shares faces with 5 Sr, 2 Fe and 2 Ru, edges with 4 Sr, and corners with 8 Sr and 1 Fe. Through its 9 O, Sr2 shares faces with 5 Sr, 2 Fe and 2 Ru, edges with 4 Sr, and corners with 8 Sr and 1 Ru. Through its 6 O, Fe shares faces with 8 Sr, and corners with 2 Sr and 4 Ru. Through its 6 O, Ru shares faces with 8 Sr, and corners with 2 Sr and 4 Fe.", "In its magnetic order, a distortion shifts atoms by up to 0.02 Å, which is averaged out in the structure that is given. Before that averaging, Fe has 6 O (2 at 1.97, 2 at 2.01 and 2 at 2.02 Å).", "Occupations of the d shells' natural orbitals, out of 1 for each spin, with U = 2.5 eV on Fe: Fe, majority 1.00 × 3, 0.99, 0.98 and minority 0.29, 0.21, 0.12 × 2, 0.11.", "The crystal has moments on Ru, which has no U, and in our tests on such compounds the gap in r²SCAN+U was typically a third of HSE06's."]}, "run_times": {"relaxation_and_ground_state": ["r²SCAN+U single point, 10 runs: from 12 s (14 atoms, 72 k-points, light settings) to 31 s (28 atoms, 36 k-points, spin-polarised, light settings) on 4 vCPUs (AMD EPYC), summing to 3.2 min.", "r²SCAN+U single point, 8 runs (spin-polarised): from 11 s (14 atoms, 200 k-points) to 45 s (28 atoms, 120 k-points) on 16 vCPUs (AMD EPYC), summing to 2.8 min.", "r²SCAN+U search for the lowest filling of the orbitals (14 atoms, 3×3×3 k-mesh, spin-polarised, light settings): 22 s on 4 vCPUs (AMD EPYC).", "r²SCAN+U relaxation, 2 runs (spin-polarised): 17 s (14 atoms, 120 k-points, 5 steps) and 30 s (28 atoms, 24 k-points, 7 steps) on 16 vCPUs (AMD EPYC).", "r²SCAN+U single point with band energies, 2 runs (28 atoms, 120 k-points, spin-polarised): 85 s (bands at 71 k-points) and 86 s (bands at 36 k-points) on 16 vCPUs (AMD EPYC).", "Together these used 2.0 vCPU-hours."]}}